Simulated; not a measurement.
{"formula": "ZrOS", "space_group": "P2_13", "property": "point defect", "of": {"defect": "N on S's site"}, "method": {"name": "HSE06 supercell at one k-point, with the atoms held where r²SCAN left them after a search in PBEsol, and corrected for its size", "program": "VASP 6.6.1, with our DFT code for the band gap and the permittivities, and pydefect 0.10.1 for the correction", "known_error": "Only two deep acceptors' levels were checked, which were 0.06 and 0.13 eV deeper than measured."}, "notes": ["VASP then ran HSE06 on six of the defect's structures and on the perfect cell, with the atoms held. Those are the states that were stable in r²SCAN or might become so, and the hybrid hasn't tested any other charge. The valence-band top is the perfect cell's highest level, moved by r²SCAN's step from its k-point to the true top, and the gap of 3.5 eV is HSE06's by our DFT code.", "The remaining notes are on the crystal's structure and ground state.", "The gap in r²SCAN is typically 20 to 30% too narrow, by our tests."], "caution": "Some of these results are doubtful; see the notes after them.", "values": {"host_band_gap_eV": 3.54, "stable_charges": [3, 2, 1, -1], "transition_levels": [{"charges": "+3/+2", "above_valence_band_eV": 0.54, "below_conduction_band_eV": 3.0}, {"charges": "+2/+1", "above_valence_band_eV": 0.57, "below_conduction_band_eV": 2.97}, {"charges": "+1/-1", "above_valence_band_eV": 1.13, "below_conduction_band_eV": 2.41}]}, "structure": {"cell": {"a": 5.723}, "sites": [["Zr", "4a", 0.3213, 0.3213, 0.3213], ["O", "4a", 0.905, 0.905, 0.905], ["S", "4a", 0.5821, 0.5821, 0.5821]], "relaxed_in": "r²SCAN", "starting_structure": "a measured one from the Crystallography Open Database"}, "ground_state": {"method": "r²SCAN", "program": "our DFT code", "energy_above_hull_meV_per_atom": 0, "magnetic_order": "none"}, "notes_on_the_results": {"notes": ["Charges from +3 to −1 were calculated, in a supercell of 48 atoms whose images lie 9.9 Å apart. There, at one mean-value k-point, away from Γ, VASP relaxed 17 defect structures with PBEsol, and then, with r²SCAN, the best at each charge that the defect held. A relaxation stops, often at its first step in the second functional, once it is predicted to gain under 4 meV more in the first or 8 meV in the second, and that gain is counted. One that runs out of steps may have up to 50 meV left. The size correction (after Kumagai and Oba) uses a static permittivity of 16.9.", "As the Fermi level rises through the gap, the defect's charge goes from +3 to +2, then +1, then −1. (+3/+2) lies 0.54 eV above the valence-band top and 3.00 eV below the conduction-band bottom. (+2/+1) lies 0.57 eV above the valence-band top and 2.97 eV below the conduction-band bottom. (+1/−1) lies 1.13 eV above the valence-band top and 2.41 eV below the conduction-band bottom. It takes more than one electron at once (negative U), and there the charge 0 lies 0.28 eV higher.", "Counting from the valence-band top, the study from r²SCAN's energies, in the same gap, has (+3/+2) at 0.27 eV; (+2/+1) at 0.60 eV; (+1/−1) at 1.00 eV.", "At a charge of −1, it has 4 Zr at 2.09 to 2.93 Å and 5 O at 2.68 to 3.22 Å, where S had 4 Zr at 2.59 to 2.74 Å and 6 O at 2.97 to 3.11 Å (of which 1 O is now 3.39 Å away), and lies 0.5 Å off the site. At a charge of +1, it has 1 S at 1.76 Å, 3 Zr at 2.25 to 2.46 Å and 3 O at 2.54 to 2.75 Å, where S had 4 Zr at 2.59 to 2.74 Å and 6 O at 2.97 to 3.11 Å (of which 1 Zr is now 4.12 Å away and 3 O are now 3.38 to 4.26 Å away), and lies 1.4 Å off the site. At a charge of +2, with one unpaired electron and 57% of the atoms' spin on one N, it has 1 S at 1.66 Å, 3 Zr at 2.32 to 2.55 Å and 3 O at 2.51 to 2.66 Å, where S had 4 Zr at 2.59 to 2.74 Å and 6 O at 2.97 to 3.11 Å (of which 1 Zr is now 4.25 Å away and 3 O are now 3.44 to 4.35 Å away), and lies 1.4 Å off the site. At a charge of +3, it has 2 S at 1.72 to 1.79 Å, 1 Zr at 2.08 Å and 3 O at 2.58 to 3.20 Å, where S had 4 Zr at 2.59 to 2.74 Å and 6 O at 2.97 to 3.11 Å (of which 3 Zr are now 3.53 to 5.05 Å away and 3 O are now 3.24 to 5.04 Å away), and lies 2.2 Å off the site.", "At a charge of +3 it has moved so far that it is really an interstitial beside a vacancy. Only the nearest neighbours are listed, so longer bonds may be left out.", "The charge +2 is stable by only 0.01 eV, which is within this method's error, so it may not be stable at all. HSE06 often makes so wide a gap too narrow, by a few tenths of an eV or, in the widest, by over 2 eV, so levels may lie further from one edge or both than is given, and one just inside the true gap may be missed.", "The remaining notes are on the crystal's structure and ground state.", "An estimate puts this formula's other structure higher. It rests on a stored DFT result in our DFT code's r²SCAN+rVV10, shifted by a fit to the scale of our DFT code's r²SCAN. Only the shift depends on a structure that a learned potential relaxed."]}, "run_times": {"this_property": ["Our DFT code, r²SCAN single point (12 atoms, 54 k-points): 7 s on 4 vCPUs (AMD EPYC).", "Our DFT code, HSE06 single point with band energies (12 atoms, 54 k-points, bands at 3 k-points): 35 s on 16 vCPUs (AMD EPYC).", "Our DFT code, r²SCAN single point with band energies (12 atoms, 5×5×5 k-mesh, bands at 4 k-points): 8 s on 4 vCPUs (AMD EPYC).", "Our DFT code, r²SCAN DFPT Γ-point phonons, permittivity and Born charges with their ground state (12 atoms, 54 k-points, further k-points of its own for the field's response): 15 s on 16 vCPUs (AMD EPYC).", "pydefect, finite-size charge corrections, 31 runs: 1 to 2 s each on 4 vCPUs, summing to 61 s.", "Its runs, timed or not, include those on the perfect crystal, and the semilocal search for the defect's structures."]}}